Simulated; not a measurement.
{"formula": "Ca2CoSbO6", "space_group": "P2_1/c", "property": "surface energy and band edges", "of": {"face": "(0 1 0)", "termination": "2 O, with Ca at 0.83 Å beneath it as cut"}, "method": {"name": "r²SCAN+U (U = 2.3 eV on Co) on a slab, with HSE06 for the band edges that are marked so", "program": "dft", "known_error": "Magnets with a gap are untested, and on ten faces of other crystals ionisation energies were on average 0.8 eV too low in r²SCAN and 0.4 eV off in HSE06, and up to 1.7 and 1.1 too low. No slab in those tests had a U."}, "notes": ["The slab was started in the crystal's magnetic order, and no other was tried at the face.", "The band edges are the crystal's own, and leave out the face's states in the gap.", "The moments are sizes, for each element's outermost atoms, however deep those lie. Each is within a sphere whose radius is about 0.4 of its atom's shortest bond, so a change in that bond at the face changes the value by that alone.", "The cut breaks 14.4 Ca–O (2.40 to 2.57 Å), 4.8 Co–O (2.03 Å) and 4.8 Sb–O (2.02 Å) bonds per nm², for the two new faces together.", "In the slab's middle, the orbitals that have a U started from the crystal's own filling. Near its faces they went on from a thinner slab's, which had started from that too. The free atoms were slightly shaken. The outer ions' other fillings weren't searched, and one may lie lower.", "The slab is bare and stoichiometric. A learned potential (PET-OMat) chose its cut and starting positions, from which r²SCAN+U relaxed it, with its middle held. A reconstruction may have been missed.", "The values leave out spin–orbit coupling.", "The remaining notes are on the crystal's structure and ground state.", "In our tests on oxides, the gap in r²SCAN with a U missed measured ones by 0.5 eV on average, and was about as often too wide as too narrow.", "r²SCAN+U can choose the wrong magnetic order, or give one to a crystal that really has none."], "caution": "Some of these results are doubtful; see the notes after them.", "structure": {"cell": {"a": 5.37, "b": 5.547, "c": 9.397, "beta": 124.2}, "sites": [["Ca", "4e", 0.235, 0.0523, 0.749], ["Co", "2a", 0, 0, 0], ["Sb", "2d", 0.5, 0, 0.5], ["O", "4e", 0.1583, 0.2009, 0.4518], ["O", "4e", 0.2465, 0.7035, 0.4534], ["O", "4e", 0.3462, 0.0274, 0.2544]], "relaxed_in": "r²SCAN+U (U = 2.3 eV on Co)", "starting_structure": "a calculated one from the Alexandria database", "slab": {"atoms": 120, "thickness_A": 16.6, "surface_cell": {"a": 7.77, "b": 10.74, "gamma": 90.6}}}, "values": {"surface_energy_J_per_m2": 1.25, "ionisation_energy_eV": 6.75, "electron_affinity_eV": 5.09, "ionisation_energy_hse06_eV": 7.51, "electron_affinity_hse06_eV": 4.64, "gap_at_face_eV": 1.2, "filled_surface_states_above_valence_top_eV": 0.47, "tensile_surface_stress_averaged_over_directions_N_per_m": 0.2, "outer_atoms_move_out_from_slab_middle_A": {"O": -0.17}, "moment_within_spheres_of_topmost_atoms_μB": {"Co": 2.7}, "their_moment_within_spheres_in_the_crystal_μB": {"Co": 3.03}}, "ground_state": {"method": "r²SCAN+U", "program": "dft", "energy_above_hull_meV_per_atom": 39, "magnetic_order": "antiferromagnetic", "kind_of_order_is_decided_in_this_method": false}, "notes_on_the_results": {"notes": ["Those differ slightly, which adds to the error of any difference between the runs, and can by itself fail a check.", "In HSE06 the crystal and the slab may have their open shells in different states, so its band edges are less sure."]}, "run_times": {"this_property": ["The learned potential PET-OMat, first guess at the structure, which DFT may not use (40 atoms): 9 s on 4 vCPUs (AMD EPYC).", "The learned potential PET-OMat, screening and relaxations of candidate slabs, 4 runs: from 2.6 min (at most 96 atoms, 1 face) to 16 min (at most 200 atoms, 8 faces) on 16 vCPUs (AMD EPYC), summing to 28 min.", "r²SCAN+U relaxation in a fixed cell, with its SCF unconverged, 2 runs (80 atoms, 6 k-points, spin-polarised, cell with vacuum): 18 to 22 min each on 16 vCPUs (AMD EPYC).", "r²SCAN+U relaxation in a fixed cell, 2 runs (80 atoms, 6 k-points, spin-polarised, cell with vacuum): 2.6 h (15 steps) and 4.4 h (27 steps) on 32 vCPUs (AMD EPYC).", "r²SCAN+U single point, 14 runs (spin-polarised): from 21 s (40 atoms, 30 k-points) to 12 min (120 atoms, 9 k-points, cell with vacuum) on 16 vCPUs, summing to 31 min.", "r²SCAN+U relaxation in a fixed cell, 8 runs (spin-polarised): from 82 s (40 atoms, 30 k-points, 5 steps) to 9.8 min (120 atoms, 6 k-points, cell with vacuum, 9 steps) on 16 vCPUs (AMD EPYC), summing to 39 min.", "r²SCAN+U single point with band energies, 4 runs (spin-polarised): from 20 s (40 atoms, 16 k-points, bands at 1 k-point) to 8.1 min (120 atoms, 9 k-points, bands at 20 k-points, cell with vacuum) on 16 vCPUs (AMD EPYC), summing to 22 min.", "HSE06 single point (40 atoms, 16 k-points, spin-polarised): 69 s on 32 vCPUs (AMD EPYC).", "HSE06 single point, with its SCF unconverged, 2 runs (80 atoms, 4 k-points, spin-polarised, cell with vacuum): 11 to 14 min each on 32 vCPUs (AMD EPYC).", "HSE06 single point, 3 runs (80 atoms, 4 k-points, spin-polarised, cell with vacuum): 2.9 to 7.1 h each on 32 vCPUs (AMD EPYC), summing to 13 h.", "Together these used 708 vCPU-hours.", "These runs were for 4 cuts of its faces together."]}}